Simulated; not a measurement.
{"formula": "YCu6Al5", "space_group": "Fddd", "property": "optical response and colour of a metal", "method": {"name": "r²SCAN", "program": "dft", "known_error": "In our tests on 21 metals, its reflectance near 633 nm missed the measured one by 4 percentage points in the median, but by 19 to 28 in copper, TiN and AuAl₂, and in an earlier test by 38 in VN."}, "notes": ["The spectrum is that of independent particles, without local fields or spin–orbit coupling. The free electrons' damping isn't calculated, but taken as 0.1 eV. The transitions between bands are smeared by 0.1 eV, and their lifetimes, which would smooth peaks and dips, are left out.", "A reflectance is a flat surface's at normal incidence, and the colour is that of its mirror reflection in daylight. They and ε are means over polarisations. The film is free-standing and has that mean ε, and the sunlight is AM1.5G. The sphere is far smaller than the wavelength, and a value for a range is a mean over photon energy.", "r²SCAN puts the filled d bands of Cu too high, so any transitions from them begin too low, in a true metal by some tenths of an eV.", "The lowest plasmon is taken as the first energy at which ε₁ rises through zero with an ε₂ under 2, or under 5 if that zero is sharp. The strongest peak of energy loss can lie far higher. Over 8 eV ε₁ often grazes zero, so the plasmon can be many eV wide, and another zero could have counted. Its energy hasn't been tested against measurement."], "values": {"unscreened_plasma_energy_of_free_electrons_eV": 3.76, "least_unscreened_plasma_energy_over_polarisations_eV": 3.56, "polarisation_of_plasmon_and_onset": "along b", "lowest_plasmon_eV": 15.66, "interband_onset_eV": null, "reflectance_percent": {"450 nm": 58, "550 nm": 59, "633 nm": 58, "650 nm": 59}, "permittivity_at_633_nm": {"ε1": -1.4, "ε2": 25}, "interband_ε2": {"0.5 eV": 67, "0.75 eV": 50, "1 eV": 43, "1.25 eV": 40, "1.5 eV": 32, "2 eV": 25, "3 eV": 17, "5 eV": 6.8}, "plasmonic_quality_−ε1/ε2_at_633_nm": 0.06, "colour_CIELAB": {"L*": 81, "a*": 0, "b*": 1, "C*": 1}, "sunlight_absorbed_by_an_opaque_piece_percent": 38, "daylight_through_a_10_nm_film_percent": 18, "width_of_hyperbolic_range_eV": 0.0, "absorption_of_a_small_sphere_in_water_um2_per_um3": {"400 to 700 nm": 12, "700 to 1350 nm": 4.1}, "mean_interband_ε2_from_800_to_2500_nm": 45}, "structure": {"origin_choice": 2, "cell": {"a": 6.509, "b": 14.135, "c": 14.868}, "sites": [["Y", "8a", 0.125, 0.125, 0.125], ["Cu", "16d", 0.5, 0.5, 0.5], ["Cu", "32h", 0.0651, 0.0379, 0.3381], ["Al", "8b", 0.125, 0.125, 0.625], ["Al", "32h", 0.0765, 0.3303, 0.0382]], "relaxed_in": "r²SCAN", "starting_structure": "a guess, made by putting other elements into another crystal's structure, and relaxing or resizing it with learned potentials"}, "ground_state": {"method": "r²SCAN", "program": "dft", "energy_above_hull_meV_per_atom": 0, "magnetic_order": "none"}, "notes_on_the_results": {"notes": ["The free electrons' plasma energy is 3.76 eV (3.6 along a, 4.1 along b and 3.6 along c). The plasmon is given for light polarised along b, where the crystal conducts best. That polarisation's ε₁ first rises through zero at 1.46 eV, but with an ε₂ of 28 that is too damped to count as a plasmon. The lowest zero that is sharp, or has little loss, is the plasmon at 15.66 eV.", "For light polarised along b, the ε₂ of the transitions between bands is already over 1 at 0.3 eV, the lowest energy that is looked at, so no onset is given. A clear window, in which it stays under 1 just above the plasmon, is looked for only where the plasmon lies under 5 eV.", "At 633 nm, by axis, ε is −5.3 + 25i along a, 1.4 + 27i along b and −0.36 + 23i along c. Depending on the polarisation, it reflects 61% along a, 57% along b and 56% along c, a contrast of 5 points.", "The absorption of a small sphere of it in water has no strong, clear peak between 0.5 and 5 eV, but rises to 79 μm² per μm³ by 5 eV. The sphere's plasmon needs ε₁ near −3.5 and a small ε₂.", "From 1.47 eV to 2.35 eV, ε₁ is negative for one polarisation and positive for another, and that is the widest of several such stretches. But to count as hyperbolic it has to be larger in size than ε₂ in both, and no such range is 0.05 eV wide. Within that stretch it comes nearest at 2.16 eV, where ε is −6.0 + 24i along a, −1.8 + 27i along b and 1.6 + 24i along c."]}, "run_times": {"this_property": ["r²SCAN single point with independent-particle optics (24 atoms, 180 k-points, 90-point k-mesh for the optics, 257 bands, k·p interpolation between the k-points): 86 s on 16 vCPUs (Intel Xeon)."]}}